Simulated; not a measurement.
{"property": "how strain changes a hop's barrier", "host": "zircon-type ZrSiO4", "formula": "ZrSiO4", "defect": "an interstitial P", "symbol": "P_i", "method": "Plane-wave PAW DFT, in a supercell of 180 sites with one k-point away from Γ, Gaussian smearing of 0.01 eV and no symmetry, at 0 K and without vibrations, dispersion or spin–orbit coupling. The starts are the lowest form and the highest saddle of the lowest path for long-range travel that a search with elastic bands had found in r²SCAN, without strain and with an older build. r²SCAN relaxed the atoms to 0.005 eV/Å without strain, and to 0.01 at each strain of the series. The saddle, to twice those forces, came from a minimum-mode search that tested its curvature and order once but not its ends, and was mostly followed by relaxations across that mode and our own Newton steps along it. HSE06, PBEsol and DD-r²SCAN each moved the atoms again, without strain. Each method has its own lattice and elastic constants, and its cutoff's middle is 570 eV in r²SCAN, 510 eV in HSE06, 510 eV in PBEsol and 570 eV in DD-r²SCAN. DD-r²SCAN is a dielectric-dependent global hybrid on r²SCAN, whose 25.7% of exact exchange is the inverse of r²SCAN's optical permittivity. Each relaxed cell was searched for lower electronic states. A strained one starts from the unstrained structure and magnetic order, so another form may come lower under strain. Dipoles come from the stress less the perfect supercell's, averaged over the defect's own symmetry. Charged formation energies have Kumagai and Oba's correction, with r²SCAN's static permittivity and its slope in the strain. Their dipoles take the band edge's own slope, in place of the program's estimated offset. A barrier is a plain difference of energies.", "known_error": "This kind missed its check against measurements. The main methods missed five measured migration volumes, all small, by 93% of their mean size on average. Only one was in a host with a gap, germanium, where r²SCAN has the right sign but over twice the size. No saddle's anisotropy was checked. A migration volume can depend on the supercell's size, mostly in oxides and Ge. In r²SCAN a larger supercell changed 13 of 77 migration volumes by over 10% and 0.5 Å³, with a median of 19% among those. Ten of them were among the 32 in oxides, and two among the five in Ge.", "definitions": "Strain and stress are positive in tension. The conventional cell's a lies along x and its b in the plane of x and y, and tensors are listed as xx, yy, zz, yz, xz and xy. The elastic dipole is minus the formation energy's slope in the strain, with the atoms' chemical potentials fixed. The relaxation volume is that energy's slope in the pressure, where 1 Å³ is 6.24 meV/GPa. It's the crystal's change of volume at a fixed number of sites. An atom's listed neighbours are only its nearest, and may leave out bonds that are over about a tenth longer. A charged defect's values depend on where its electrons go, and have the Fermi level tied to the valence band's top unless they name the conduction band. Where a strain splits either edge, dipoles and slopes take its mean. The barrier is the saddle's energy over the lowest form's, which needn't lie beside it, and leaves out the defect's formation. The migration dipole is the saddle's less the mean over the lowest form's orientations, and a positive migration volume means that pressure raises the barrier. Under biaxial strain the crystal is a film on the named plane with a free face, and under uniaxial stress a bar along the named direction with free sides, both by linear elasticity. Slopes are for the printed orientation under each equivalent plane or direction. The series takes at each sign the one that lowers the energy most, as if the defect could turn, and does so for the form and the saddle separately, so it gives the easiest copy of this hop, which needn't be enough for long-range travel. The barrier's slopes hold only while a strain splits the lowest form's orientations by less than kT.", "notes": ["Another form lay within 0.15 eV of the lowest, and could fall below it under strain.", "This charge needn't be the stable one at a given Fermi level.", "Without strain, one such path runs only along one line, or any equivalent one, and the search found none as low that spreads further.", "PBEsol has no value for the lowest form, since an atom moved 0.38 Å from r²SCAN's structure.", "At a biaxial strain of -2% in r²SCAN, the saddle may have changed its form, as an atom moved 0.42 Å.", "At a biaxial strain of -1% in r²SCAN, the saddle may have changed its form, as an atom moved 0.37 Å and its energy is 26 meV lower than the stresses account for."], "host_crystal": {"space_group": "I4_1/amd", "a_b_c_Å": {"r²SCAN": [6.623, 6.623, 5.988], "HSE06": [6.616, 6.616, 5.966], "PBEsol": [6.616, 6.616, 5.976], "DD-r²SCAN": [6.585, 6.585, 5.952]}, "volume_per_atom_Å3": {"r²SCAN": 10.94, "HSE06": 10.88, "PBEsol": 10.9, "DD-r²SCAN": 10.75}, "bulk_modulus_GPa": {"r²SCAN": 223, "HSE06": 223, "PBEsol": 217, "DD-r²SCAN": 238}, "elastic_constants_in_r²SCAN_GPa": {"C11": 417, "C12": 66, "C13": 154, "C33": 480, "C44": 110, "C66": 49}, "band_gap_eV": {"r²SCAN": 5.24, "HSE06": 6.49, "PBEsol": 4.7, "DD-r²SCAN": 7.79}, "gap_under_pressure_meV_per_GPa": {"r²SCAN": 27.6, "HSE06": 27.5, "PBEsol": 25.8, "DD-r²SCAN": 26.8}}, "lowest_form": {"charge": -1, "net_spin_μB": 0, "structure_in_r²SCAN": {"point_group_within_0.1_Å": "1", "in_words": "One P has 1 O at 1.72 Å, 1 Si at 2.07 Å and 1 Zr at 2.40 Å, and lies 0.83 Å from a site of O, which in the perfect crystal has 3 neighbours at a mean 2.01 Å. One O has 1 P at 1.72 Å and 2 Zr at 2.17 to 2.23 Å, and lies 0.92 Å from a site of O, which in the perfect crystal has 3 neighbours at a mean 2.01 Å. The host's other largest moves are O by 0.52 Å, Si by 0.36 Å, O by 0.35 Å and O by 0.33 Å.", "nearest_atoms_Å": ["O -0.83 0.02 0.24", "P 0.83 -0.02 -0.24", "Si 0.11 -1.61 -1.35", "Zr -0.01 -1.27 1.78", "Zr -0.06 2.11 0.41", "O 2.23 -1.61 1.52", "O 1.31 2.31 -1.69", "O 1.28 -1.79 -2.46"]}, "Bader_charges_and_volumes_in_r²SCAN": "P -0.39 e and 16.6 Å³; O -1.32 e and 10.8 Å³; the perfect host's O -1.52 e and 13.3 Å³; the perfect host's Si +3.32 e and 2.8 Å³; the perfect host's Zr +2.77 e and 9.6 Å³", "elastic_dipole_eV": {"r²SCAN": [16.9, 26.3, 24.9, 5.1, -1.9, 0.4], "HSE06": [16.9, 26.2, 25.1, 5.1, -1.9, 0.5], "DD-r²SCAN": [17.3, 27.7, 26.2, 5.4, -1.9, 0.5]}, "relaxation_volume_Å3": {"r²SCAN": 16.0, "HSE06": 16.0, "DD-r²SCAN": 15.6}, "relaxation_volume_with_the_Fermi_level_at_the_conduction_band_Å3": {"r²SCAN": 11.6, "HSE06": 11.6, "DD-r²SCAN": 11.3}}, "saddle": {"charge": -1, "net_spin_μB": 0, "structure_in_r²SCAN": {"point_group_within_0.1_Å": "1", "in_words": "One P lies between the sites, with 1 O at 1.79 Å, 1 Si at 2.09 Å and 1 Zr at 2.37 Å. One O has 1 P at 1.79 Å, 1 Si at 1.86 Å and 1 Zr at 2.15 Å, and lies 0.72 Å from a site of O, which in the perfect crystal has 3 neighbours at a mean 2.01 Å. The host's other largest moves are O by 0.51 Å and O by 0.51 Å.", "nearest_atoms_Å": ["O 0.36 -0.73 0.38", "P -0.36 0.73 -0.38", "Si 1.51 -0.05 -0.91", "Zr 1.34 -0.12 2.19", "Zr -2.23 -0.17 0.77", "O -2.44 1.33 -1.42", "O 1.78 1.14 -2.06"]}, "Bader_charges_and_volumes_in_r²SCAN": "P -0.50 e and 17.2 Å³; O -1.40 e and 11.0 Å³", "elastic_dipole_eV": {"r²SCAN": [25.5, 16.8, 19.1, -2.4, -6.5, -2.6], "HSE06": [28.5, 16.6, 19.3, -2.4, -6.4, -2.5], "PBEsol": [17.6, 15.1, 19.0, -2.4, -7.3, -1.3], "DD-r²SCAN": [28.8, 16.8, 19.9, -2.2, -6.6, -2.7]}, "relaxation_volume_Å3": {"r²SCAN": 14.9, "HSE06": 15.7, "PBEsol": 12.5, "DD-r²SCAN": 14.9}, "relaxation_volume_with_the_Fermi_level_at_the_conduction_band_Å3": {"r²SCAN": 10.5, "HSE06": 11.3, "PBEsol": 8.4, "DD-r²SCAN": 10.6}}, "hop": {"largest_moves_between_its_ends": "P by (-0.9, 0.4, -1.1) Å and O by (0.3, 0.7, -0.2) Å", "barrier_eV": {"r²SCAN": 0.84, "HSE06": 0.86, "DD-r²SCAN": 0.92}, "migration_dipole_eV": {"r²SCAN": [3.9, -4.7, -5.8, -2.4, -6.5, -2.6], "HSE06": [7.0, -5.0, -5.8, -2.4, -6.4, -2.5], "DD-r²SCAN": [6.3, -5.7, -6.3, -2.2, -6.6, -2.7]}, "migration_volume_Å3": {"r²SCAN": -1.1, "HSE06": -0.3, "DD-r²SCAN": -0.7}, "slopes_of_the_barrier": {"meV_per_%_of_biaxial_strain": {"(0 0 1)": {"r²SCAN": -29, "HSE06": -56, "DD-r²SCAN": -46}}, "meV_per_%_of_strain_under_uniaxial_stress": {"[1 0 0]": {"r²SCAN": -59, "HSE06": -89, "DD-r²SCAN": -85}, "[0 1 0]": {"r²SCAN": 31, "HSE06": 35, "DD-r²SCAN": 41}}}, "classical_rates_with_an_assumed_prefactor_of_1e13_per_s": {"at_400_°C": {"log10_of_hops_per_s": {"r²SCAN": 6.7, "HSE06": 6.5, "DD-r²SCAN": 6.1}, "factor_at_1_GPa_of_pressure": {"r²SCAN": 1.1, "HSE06": 1.0, "DD-r²SCAN": 1.1}, "range_of_the_methods_in_decades": 0.6}}}, "agreement_of_the_methods": "Each of the defect's volumes and slopes has 3 to 4 methods. Of the 8 that aren't close to zero, they agree on every sign, and their range is a median 25% of the largest size.", "series_in_r²SCAN": {"hydrostatic_pressure": {"volume_change_%": [-1.5, 0.0, 1.5], "pressure_GPa": [3.48, 0.0, -3.21], "lowest_form": {"mean_distance_from_P_to_its_1_nearest_O_Å": [1.738, 1.723, 1.715]}, "saddle": {"mean_distance_from_P_to_its_1_nearest_O_Å": [1.787, 1.79, 1.79]}, "barrier_eV": [0.799, 0.84, 0.857]}, "biaxial_strain_on_(0 0 1)": {"strain_%": [-2.0, -1.0, 0.0, 1.0, 2.0], "stress_GPa": [-8.51, -4.05, 0.0, 3.64, 6.89], "volume_change_per_unit_strain": 1.36, "lowest_form": {"mean_distance_from_P_to_its_1_nearest_O_Å": [1.749, 1.733, 1.723, 1.717, 1.714]}, "saddle": {"mean_distance_from_P_to_its_1_nearest_O_Å": [1.793, 1.794, 1.79, 1.791, 1.793]}, "barrier_eV": [0.684, 0.783, 0.84, 0.796, 0.743]}, "uniaxial_stress_along_[1 0 0]_unless_another_is_named": {"strain_%": [-1.0, 0.0, 1.0], "stress_GPa": [-3.81, 0.0, 3.53], "volume_change_per_unit_strain": 0.65, "lowest_form": {"direction": ["[1 0 0]", null, "[0 1 0]"], "mean_distance_from_P_to_its_1_nearest_O_Å": [1.721, 1.723, 1.715]}, "saddle": {"direction": ["[0 1 0]", null, "[1 0 0]"], "mean_distance_from_P_to_its_1_nearest_O_Å": [1.778, 1.79, 1.778]}, "barrier_eV": [0.854, 0.84, 0.803]}}, "run_times": ["r²SCAN relaxation and search for lower states of the perfect supercell, in the DFT code (180 atoms): 416 s on 8 vCPUs (AMD EPYC).", "r²SCAN relaxation and search for lower states, in the DFT code (181 atoms): 361 s on 8 vCPUs (Intel Xeon).", "r²SCAN relaxations and searches for lower states under strain of the perfect supercell, in the DFT code, 4 runs (180 atoms): 612 to 976 s each on 8 vCPUs (AMD EPYC).", "r²SCAN relaxations and searches for lower states under strain, in the DFT code (181 atoms): 2,016 s on 8 vCPUs (AMD EPYC).", "r²SCAN saddle search and search for lower states, in the DFT code (181 atoms): 987 s on 8 vCPUs (AMD EPYC).", "r²SCAN saddle searches and searches for lower states under strain, in the DFT code (181 atoms): 6,217 s on 8 vCPUs (AMD EPYC).", "HSE06 relaxation and search for lower states of the perfect supercell, in the DFT code (180 atoms): 40 s on one H100.", "HSE06 relaxation and search for lower states, in the DFT code (181 atoms): 1,369 s on 16 vCPUs (AMD EPYC).", "HSE06 saddle search and search for lower states, in the DFT code (181 atoms): 1,649 s on 16 vCPUs (AMD EPYC).", "PBEsol relaxation and search for lower states of the perfect supercell, in the DFT code (180 atoms): 130 s on 8 vCPUs (AMD EPYC).", "PBEsol relaxation and search for lower states, in the DFT code (181 atoms): 391 s on 8 vCPUs (Intel Xeon).", "PBEsol saddle search and search for lower states, in the DFT code (181 atoms): 1,358 s on 8 vCPUs (Intel Xeon).", "DD-r²SCAN relaxation and search for lower states of the perfect supercell, in the DFT code (180 atoms): 60 s on one H100.", "DD-r²SCAN relaxation and search for lower states, in the DFT code (181 atoms): 1,556 s on 16 vCPUs (AMD EPYC).", "DD-r²SCAN saddle search and search for lower states, in the DFT code (181 atoms): 4,251 s on 16 vCPUs (Intel Xeon)."]}